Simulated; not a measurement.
{"formula": "YAuSnTe3", "space_group": "P2_1/m", "property": "Mössbauer parameters", "of": {"nucleus": "197Au"}, "method": {"name": "r²SCAN+rVV10", "program": "dft", "known_error": "Those of linear gold(I) were 11 to 38% too small, and those of square-planar gold(III) up to 1.9 mm/s off, most of all where the measured one is near zero."}, "notes": ["Spin–orbit coupling is left out, which can move the gradients at and beside Au, Sn and Te. In our tests it moved some heavy elements' by next to nothing, and Bi's in Bi₂Se₃ by over half.", "The remaining notes are on the crystal's structure and ground state.", "Without spin–orbit coupling, a narrow gap in r²SCAN+rVV10 of a compound of Sb, Te, Hg or Tl can be too wide as well as too narrow."], "values": {"sites": {"Au": {"isomer_shift_mm_per_s": null, "quadrupole_splitting_mm_per_s": -0.88, "Vzz_1e21_V_per_m2": -7.7, "asymmetry": 0.7, "Vzz_axis": "along c (towards a neighbouring Te)"}}}, "structure": {"cell": {"a": 8.515, "b": 4.255, "c": 10.129, "beta": 104.88}, "sites": [["Y", "2e", 0.1879, 0.25, 0.1777], ["Au", "2e", 0.5863, 0.25, 0.592], ["Sn", "2e", 0.7187, 0.25, 0.2726], ["Te", "2e", 0.0806, 0.25, 0.8577], ["Te", "2e", 0.2238, 0.25, 0.4838], ["Te", "2e", 0.567, 0.25, 0.8578]], "relaxed_in": "r²SCAN+rVV10", "starting_structure": "a calculated one from the Alexandria database"}, "ground_state": {"method": "r²SCAN+rVV10", "program": "dft", "energy_above_hull_meV_per_atom": 74, "magnetic_order": "none"}, "notes_on_the_results": {"notes": ["The parameters are for atoms at rest. Velocities are for the γ ray of 77.3 keV. The splitting has the sign of eQVzz, for the ground level's tabulated quadrupole moment Q of +547 mb (Stone, IAEA, INDC(NDS)-0833, 2021).", "At Au the isomer shift comes out as −0.48 mm/s.", "By Löwdin's projections in the DFT code, Au's d orbitals hold 9.76 electrons, and dxy + dx²−y² − (dxz + dyz)/2 − dz² is +0.01, with z along the axis of Vzz. These counts move charge from anions to cations, so they compare only between sites with like neighbours, and to about 0.03 electron. A positive imbalance makes Vzz more positive, but uneven p orbitals, which aren't counted, often outweigh it.", "The isomer shift is against a source in Pt, from the density at the nucleus by a straight line that is fitted to the measured shifts of 12 sites. It misses those by nearly a fifth of their range, so the shift isn't given as a value."]}, "run_times": {"this_property": ["r²SCAN+rVV10 single point with electric field gradients (12 atoms, 120 k-points): 81 s on 4 vCPUs (Intel Xeon).", "r²SCAN+rVV10 single point (12 atoms, 120 k-points): 23 s on 16 vCPUs (Intel Xeon).", "Together these used 12 vCPU-minutes."]}}